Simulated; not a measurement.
{"formula": "Ba3Fe2ZrO8", "space_group": "P-3m1", "property": "band gap", "method": {"name": "HSE06, without phonons or spin–orbit coupling", "program": "dft", "known_error": "In our tests on 44 magnetic insulators of 3d metals, HSE06 missed the measured gap, mostly an edge of absorption, by 0.7 eV on average, and was usually too wide."}, "notes": ["HSE06's band edges were sought on its k-mesh, at points where the ground state's bands lie at or near their edges, and where its own levels pointed to a narrower gap. So a place that symmetry doesn't fix is usually taken from those bands, and is only rough.", "Excitations within a partly filled d shell can absorb light far below this gap.", "Coordinates of k are in the reciprocal axes of the conventional cell.", "The remaining notes are on the crystal's structure and ground state.", "r²SCAN+U can choose the wrong magnetic order, or give one to a crystal that really has none."], "structure": {"cell": {"a": 5.882, "c": 7.485}, "sites": [["Ba", "1a", 0, 0, 0], ["Ba", "2d", "1/3", "2/3", 0.341], ["Fe", "2d", "1/3", "2/3", 0.7795], ["Zr", "1b", 0, 0, 0.5], ["O", "2d", "1/3", "2/3", 0.0184], ["O", "6i", 0.1642, 0.8358, 0.6689]], "relaxed_in": "r²SCAN+U (U = 2.5 eV on Fe)", "starting_structure": "a calculated one from the Alexandria database"}, "values": {"band_gap_eV": 4.1, "gap_type": "indirect", "valence_top_at": "K", "conduction_bottom_at": "Γ", "least_direct_gap_eV": 4.22, "least_direct_gap_at": "near k = (0.07, 0.15, 0.03)", "sizes_of_the_largest_moments_within_atomic_spheres_μB": {"Fe": 3.67, "O": 0.26}}, "ground_state": {"method": "r²SCAN+U", "program": "dft", "energy_above_hull_meV_per_atom": 62, "band_gap_eV": 3.05, "magnetic_order": "antiferromagnetic"}, "run_times": {"this_property": ["HSE06 single point with band energies (14 atoms, 36 k-points, bands at 4 k-points, spin-polarised): 57 s on 16 vCPUs (AMD EPYC)."]}}